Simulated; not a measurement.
{"formula": "(H3O)Cl", "space_group": "R3m", "property": "band gap", "method": {"name": "HSE06, without phonons or spin–orbit coupling, but for the values that name the coupling", "program": "dft", "known_error": "In our tests on crystals of molecules or rare-gas atoms, HSE06's gap was 2 to 4.6 eV narrower than our G₀W₀'s and 3.8 narrower than one measured band gap, though 0.3 above one edge of absorption."}, "caution": "The crystal's structure or ground state is in some doubt; see the notes after the results.", "structure": {"cell": {"a": 4.829, "c": 8.049}, "sites": [["O", "3a", 0, 0, 0], ["H", "9b", 0.1146, 0.8854, 0.0412], ["Cl", "3a", 0, 0, 0.4518]], "relaxed_in": "r²SCAN+rVV10", "starting_structure": "a calculated one from the Materials Project"}, "values": {"band_gap_eV": 6.82, "gap_type": "direct", "valence_top_at": "Γ", "conduction_bottom_at": "Γ", "least_direct_gap_eV": 6.82, "band_gap_with_spin_orbit_eV": 6.81}, "ground_state": {"method": "r²SCAN+rVV10", "program": "dft", "energy_above_hull_meV_per_atom": 0, "band_gap_eV": 5.91, "magnetic_order": "none"}, "notes_on_the_results": {"notes": ["The gap with spin–orbit coupling is HSE06's, less the 0.01 eV that the coupling takes from the gap in r²SCAN on this structure.", "The remaining notes are on the crystal's structure and ground state.", "The crystal's relaxation moved far from the starting structure.", "An estimate puts this formula's other structure higher. It rests on a stored DFT result in the DFT code's r²SCAN, shifted by a fit to the scale of the DFT code's r²SCAN+rVV10. Only the shift depends on a structure that a learned potential relaxed."]}, "run_times": {"this_property": ["HSE06 single point with band energies (5 atoms, 108 k-points, bands at 1 k-point): 6 s on 16 vCPUs (Intel Xeon).", "r²SCAN single point, 2 runs (5 atoms): 4 s (175 k-points) and 7 s (864 k-points) on 4 vCPUs (Intel Xeon).", "r²SCAN single point with band energies, 2 runs (5 atoms, 175 k-points): 4 s (bands at 3 k-points) and 7 s (bands at 137 k-points) on 4 vCPUs (Intel Xeon).", "r²SCAN+SOC single point with band energies (5 atoms, 175 k-points, with a search for the band edges over many further k-points): 16 s on 4 vCPUs (Intel Xeon).", "Together these used 4.1 vCPU-minutes.", "Of these, the runs added for a study of the band edges with spin–orbit coupling (methods run: r²SCAN, r²SCAN+SOC) used 2.5 vCPU-minutes.", "A calculation may also rest on runs that weren't added for it."]}}